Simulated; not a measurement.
{"formula": "AcTeF", "space_group": "P-6m2", "property": "orbital make-up of the electronic states", "method": {"name": "r²SCAN+rVV10, with Löwdin's projections of the states", "program": "our DFT code", "known_error": "In our tests on 61 crystals, our DFT code and VASP agreed within 0.05 eV on a centre and 1 point on a share nine times in ten, but another choice of orbitals often changes a share by 10 to 60% of itself, and typically moves a centre by 0.1 eV, or by 0.3 for an early metal's d and 0.7 for a metal's p."}, "notes": ["Our DFT code projects the states on free atoms' orbitals, made orthogonal by Löwdin's method, and our own script averages over energy, so counts and shares are approximate.", "A shell's centre is the mean energy of the middle 80% of its filled states, over all its element's atoms, and its marks are the means around their 10% and 90% points. Its count includes its share of the bonds, so a formally empty shell has one too.", "What a shell has below the lowest energy that is counted, as in the 2s bands of N, O and F, is left out, so its count can be short.", "Energies are from the valence-band top, and states are counted down to −12 eV, or −17 for Te 5s. A shell may have gaps between its marks, so its centre is a mean and needn't be a level. Weight in a distant band can pull a mark far out, and the centre too.", "The shares of the highest filled and the lowest empty state are means over any states that are degenerate with them. Those within 0.3 eV can differ, since a flatter band nearby can outweigh that state.", "The rest of the states lies in shells that aren't named, such as most elements' outer s, or in no orbital, as between the atoms. Most metals' empty p shells aren't projected on, so their neighbours' counts and shares take in part of that weight.", "The d shell of Ac is wide enough to take in part of the neighbours' states, so its weight in the filled states can be too high.", "The f shell of Ac is empty in the free atom, so its count is mixed in from other states, and its weight in the filled states depends much on the projection.", "r²SCAN puts the empty f levels of Ac too low, so their share of the lowest empty states can be too high.", "These states are calculated without spin–orbit coupling, which would split Te 5p.", "The remaining notes are on the crystal's structure and ground state.", "The gap in r²SCAN+rVV10 is typically 20 to 30% too narrow, by our tests.", "With spin–orbit coupling a gap in r²SCAN+rVV10 is usually too narrow, so it needn't be nearer the real one than the gap without."], "structure": {"cell": {"a": 4.429, "c": 4.65}, "sites": [["Ac", "1a", 0, 0, 0], ["Te", "1d", "1/3", "2/3", 0.5], ["F", "1e", "2/3", "1/3", 0]], "relaxed_in": "r²SCAN+rVV10", "starting_structure": "a calculated one from the Alexandria database"}, "values": {"filled_shells": {"Ac 6d": {"electrons_per_atom": 1.5, "centre_eV": -3.49, "lower_mark_eV": -9.3, "upper_mark_eV": -0.9}, "Ac 5f": {"electrons_per_atom": 0.4, "centre_eV": -3.34, "lower_mark_eV": -8.8, "upper_mark_eV": -0.7}, "Te 5s": {"electrons_per_atom": 1.6, "centre_eV": -9.9, "lower_mark_eV": -10.4, "upper_mark_eV": -9.6}, "Te 5p": {"electrons_per_atom": 4.4, "centre_eV": -1.44, "lower_mark_eV": -2.3, "upper_mark_eV": -0.6}, "F 2p": {"electrons_per_atom": 5.4, "centre_eV": -5.6, "lower_mark_eV": -6.1, "upper_mark_eV": -4.9}}, "shares_within_0.3_eV_of_the_valence_band_top_percent": {"Te 5p": 81, "Ac 6d": 8, "Ac 5f": 4, "F 2p": 4, "the rest": 2}, "shares_within_0.3_eV_of_the_conduction_band_bottom_percent": {"Ac 6d": 76, "Ac 5f": 13, "Te 5p": 4, "the rest": 7}, "shares_of_the_highest_filled_state_percent": {"Te 5p": 82, "Ac 6d": 8, "F 2p": 6, "Ac 5f": 2, "the rest": 2}, "shares_of_the_lowest_empty_state_percent": {"Ac 6d": 81, "Ac 5f": 12, "the rest": 6}}, "ground_state": {"method": "r²SCAN+rVV10", "program": "our DFT code", "energy_above_hull_meV_per_atom": 0, "magnetic_order": "none"}, "run_times": {"this_property": ["Our DFT code, r²SCAN+rVV10 single point with density of states (3 atoms, 294 k-points, 2,700-point k-mesh for the density of states): 63 s on 4 vCPUs (Intel Xeon)."]}}